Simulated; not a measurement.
{"formula": "Cd3(AsO4)2", "space_group": "P2_1/c", "property": "point defect", "of": {"defect": "interstitial H"}, "method": {"name": "DD-RSH-CAM supercell at one k-point, with the atoms held where r²SCAN left them after a search in PBEsol, and corrected for its size", "program": "VASP 6.6.1, with our DFT code for the band gap and the permittivities, and pydefect 0.10.1 for the correction", "known_error": "Hydrogen's levels were 0.13 eV from measured ones on average in eight semiconductors, though in wide gaps it came out deep where a shallow state is also seen."}, "notes": ["Charges from +1 to −1 were calculated, in a supercell of 104 atoms whose images lie 10.6 Å apart. There, at one mean-value k-point, away from Γ, VASP relaxed eleven defect structures with PBEsol, and then, with r²SCAN, the best at each charge that the defect held. A relaxation stops, often at its first step in the second functional, once it is predicted to gain under 4 meV more in the first or 8 meV in the second, and that gain is counted. One that runs out of steps may have up to 50 meV left. The size correction (after Kumagai and Oba) uses a static permittivity of 10.3 to 11.6 by axis.", "VASP then ran DD-RSH-CAM on four of the defect's structures and on the perfect cell, with the atoms held. Those are the states that were stable in r²SCAN or might become so, and the hybrid hasn't tested any other charge. The valence-band top is the perfect cell's highest level, moved by r²SCAN's step from its k-point to the true top, and the gap of 5.3 eV is DD-RSH-CAM's by our DFT code. DD-RSH-CAM's share of exact exchange falls from 100% at short range to 29% at long range, which is the inverse of the crystal's electronic permittivity, and is half way between at 0.4 Å.", "Only its likeliest places were calculated, so a lower one may have been missed. Only the nearest neighbours are listed, so longer bonds may be left out.", "The remaining notes are on the crystal's structure and ground state.", "The gap of an oxide of Zn, Cd, In or tetravalent Sn in r²SCAN is often half the real one."], "caution": "Some of these results are doubtful; see the notes after them.", "structure": {"cell": {"a": 9.283, "b": 12.048, "c": 6.634, "beta": 98.36}, "sites": [["Cd", "4e", 0.0513, 0.1165, 0.1557], ["Cd", "4e", 0.2817, 0.0809, 0.666], ["Cd", "4e", 0.356, 0.692, 0.6305], ["As", "4e", 0.082, 0.6366, 0.8922], ["As", "4e", 0.3931, 0.0877, 0.187], ["O", "4e", 0.0764, 0.2043, 0.5972], ["O", "4e", 0.0787, 0.5669, 0.6697], ["O", "4e", 0.1204, 0.5624, 0.1089], ["O", "4e", 0.2115, 0.7345, 0.8759], ["O", "4e", 0.2644, 0.0761, 0.9812], ["O", "4e", 0.2921, 0.1341, 0.3617], ["O", "4e", 0.47, 0.5383, 0.7518], ["O", "4e", 0.477, 0.6813, 0.3457]], "relaxed_in": "r²SCAN", "starting_structure": "a measured one from the Crystallography Open Database"}, "values": {"host_band_gap_eV": 5.33, "stable_charges": [1, -1], "further_charges_may_be_stable": true, "transition_levels": [{"charges": "+1/-1", "above_valence_band_eV": 5.24, "below_conduction_band_eV": 0.1}]}, "ground_state": {"method": "r²SCAN", "program": "our DFT code", "energy_above_hull_meV_per_atom": 0, "magnetic_order": "none"}, "notes_on_the_results": {"notes": ["As the Fermi level rises through the gap, the defect's charge goes from +1 to −1. (+1/−1) lies 5.24 eV above the valence-band top and 0.10 eV below the conduction-band bottom. It takes more than one electron at once, but there the charge 0 lies 0.06 eV higher by a hydrogen-like estimate, so near that a negative U isn't shown.", "Counting from the valence-band top, the study from r²SCAN's energies, in HSE06's gap of 3.5 eV, has (+1/0) shallow, about 0.037 eV from the conduction-band bottom by a hydrogen-like model.", "At a charge of +1, it has 1 O at 1.00 Å. At a charge of −1, it has 3 Cd at 2.01 to 2.39 Å, and one Cd atom has moved 0.8 Å towards it.", "A charge of 0 came out stable in r²SCAN, and here its energy is only an estimate, so the level that skips it may be false.", "The level (+1/−1) lies so near the conduction-band bottom that the charge −1 may not be stable. In our tests on nine oxides of Zn, Cd or main-group metals, DD-RSH-CAM's gap was always wider than the measured one, by 0.7 eV on average. So this gap may be too wide, and levels may lie nearer one edge or both than is given."]}, "run_times": {"this_property": ["Our DFT code, r²SCAN DFPT permittivity and Born charges with their ground state (52 atoms, 24 k-points, further k-points of its own for the field's response): 2.9 min on 16 vCPUs (AMD EPYC).", "Our DFT code, RPA@r²SCAN dielectric matrix at one q-point with its ground state (52 atoms, 2 k-points, 3,062 empty bands, 100 eV screening cutoff): 7.8 min on 16 vCPUs (Intel Xeon).", "Our DFT code, DD-RSH-CAM single point (52 atoms, 12 k-points): 4.8 min on 32 vCPUs (AMD EPYC).", "Our DFT code, DD-RSH-CAM's screened stand-in single point with band energies (52 atoms, 12 k-points, bands at 1 k-point): 9.2 min on 32 vCPUs (Intel Xeon).", "Our DFT code, r²SCAN single point (52 atoms, 12 k-points): 28 s on 4 vCPUs (AMD EPYC).", "Our DFT code, HSE06 single point with band energies (52 atoms, 12 k-points, bands at 1 k-point): 5.1 min on 32 vCPUs (AMD EPYC).", "Our DFT code, r²SCAN single point with band energies (52 atoms, 45 k-points, bands at 4 k-points): 31 s on 16 vCPUs (AMD EPYC).", "Our DFT code, r²SCAN DFPT Γ-point phonons, permittivity and Born charges with their ground state (52 atoms, 24 k-points, further k-points of its own for the field's response): 10 min on 16 vCPUs (AMD EPYC).", "pydefect, finite-size charge corrections, 13 runs: 2 to 3 s each on 4 vCPUs (AMD EPYC), summing to 36 s.", "Its runs, timed or not, include those on the perfect crystal, and the semilocal search for the defect's structures."]}}